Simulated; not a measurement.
{"formula": "SbNS2Cl8", "space_group": "P2_1/c", "property": "relaxed structure and formation energy", "method": {"name": "r²SCAN+rVV10", "program": "dft", "known_error": "On crystals of molecules or chains in our tests, it missed measured formation enthalpies by 0.07 eV per atom and volumes by 3% on average. Its competing phases and elements may have used any of our builds. Put on one zero, their energies agreed within 0.13 meV per atom in nine of ten, but about one magnetic run in fifty ended in another state."}, "notes": ["A learned potential took the relaxation's first steps, and DFT finished it. No distortion of lower symmetry was looked for, except any that an order of spins or orbitals brings, so the crystal may be unstable against one.", "The values with spin–orbit coupling rest on a further run, with no atom moved. All the others leave it out.", "The hull is built from a list of measured and predicted phases of these elements, in the same method. Most of those were relaxed by a learned potential and then loosely by DFT, which in a few left the potential's cell as it was.", "The cohesive energy is relative to free atoms, and not to free molecules.", "A label such as S1 counts that element's sites, in the structure's order.", "Our list of phases has no other structure of this formula, so none was compared.", "In a crystal of molecules, the gap in r²SCAN+rVV10 was typically 35 to 45% narrower than by G₀W₀ in our tests."], "values": {"formation_energy_eV_per_atom": -0.556, "energy_above_hull_meV_per_atom": 39, "cohesive_energy_eV_per_atom": 2.58, "band_gap_eV": 2.1, "gap_is_direct": false, "least_direct_gap_eV": 2.11, "density_g_per_cm3": 2.57, "volume_Å3_per_atom": 26.08, "magnetic_order": "none", "formation_energy_with_spin_orbit_eV_per_atom": -0.554, "band_gap_with_spin_orbit_eV": 2.11, "least_direct_gap_with_spin_orbit_eV": 2.12, "dimensions_of_bonding": 0, "is_polar": false, "nearest_neighbours_Å": {"N–S": 1.54, "S–Cl": 2.0, "Sb–Cl": 2.38}, "neighbours": {"Sb": "6 Cl (3 at 2.38, 1 at 2.40 and 2 at 2.41 Å) [SbCl₆ octahedron]", "N": "2 S at 1.54 Å (151° apart)", "S1 and S2": "1 N at 1.54 Å and 1 Cl at 2.00 to 2.02 Å (N–S–Cl 110°)", "Cl1, Cl2, Cl3, Cl5, Cl7 and Cl8": "1 Sb at 2.38 to 2.41 Å", "Cl4 and Cl6": "1 S at 2.00 to 2.02 Å"}, "lowest_mixture_of_other_formulas": [{"formula": "SbSCl9", "space_group": "R-3m", "share_of_atoms": 0.764, "formation_energy_eV_per_atom": -0.695, "structure_is_from": "the Materials Project"}, {"formula": "S", "share_of_atoms": 0.097}, {"formula": "N2", "space_group": "P4_2/mnm", "share_of_atoms": 0.083, "formation_energy_eV_per_atom": -0.047, "structure_is_from": "the Materials Project"}, {"formula": "SbCl3", "space_group": "Pnma", "share_of_atoms": 0.056, "formation_energy_eV_per_atom": -1.099, "structure_is_from": "the Materials Project"}], "energy_above_that_mixture_meV_per_atom": 39}, "structure": {"cell": {"a": 7.212, "b": 11.131, "c": 15.762, "beta": 98.3}, "sites": [["Sb", "4e", 0.2506, 0.1975, 0.3485], ["N", "4e", 0.2303, 0.7128, 0.9405], ["S", "4e", 0.2006, 0.7197, 0.5225], ["S", "4e", 0.2776, 0.7116, 0.8485], ["Cl", "4e", 0.0187, 0.1469, 0.8225], ["Cl", "4e", 0.0221, 0.0587, 0.3839], ["Cl", "4e", 0.1909, 0.1382, 0.2019], ["Cl", "4e", 0.2371, 0.541, 0.5077], ["Cl", "4e", 0.3072, 0.2401, 0.9965], ["Cl", "4e", 0.3159, 0.6205, 0.3085], ["Cl", "4e", 0.4761, 0.1581, 0.8127], ["Cl", "4e", 0.4925, 0.0516, 0.3793]], "relaxed_in": "r²SCAN+rVV10", "before_relaxation": {"source": "a calculated one from the Materials Project", "space_group": "P2_1/c", "cell": {"a": 7.795, "b": 11.716, "c": 16.632, "beta": 98.38}, "sites": [["Sb", "4e", 0.2461, 0.1997, 0.347], ["N", "4e", 0.2348, 0.7187, 0.9394], ["S", "4e", 0.2005, 0.721, 0.5178], ["S", "4e", 0.2831, 0.7157, 0.8529], ["Cl", "4e", 0.0242, 0.1545, 0.8221], ["Cl", "4e", 0.0348, 0.066, 0.382], ["Cl", "4e", 0.188, 0.1422, 0.207], ["Cl", "4e", 0.2292, 0.5499, 0.5088], ["Cl", "4e", 0.3019, 0.2385, 0.988], ["Cl", "4e", 0.3261, 0.6261, 0.3134], ["Cl", "4e", 0.4585, 0.1634, 0.8135], ["Cl", "4e", 0.4716, 0.0586, 0.3749]]}}, "notes_on_the_results": {"notes": ["The strongest bonds, judged by their lengths, form separate SbCl₆ and NS₂Cl₂ groups, and the shortest contact between those is Cl–Cl at 3.18 Å.", "The formation energy is relative to rhombohedral Sb, N₂ molecules, orthorhombic S₈ and Cl₂ molecules.", "The relaxed crystal is itself among the listed phases, one from the Materials Project, and the Materials Project or the COD lists a sample in its space group.", "No moments survive from a start with parallel spins.", "The band gap is indirect, from the zone-boundary point k = (0, 0.5, 0) to Γ. At their nearest, the two edges' k-points lie 0.28 Å⁻¹ apart. The least direct gap lies at Γ. Here k is in the reciprocal axes of the conventional cell."]}, "run_times": {"relaxation_and_ground_state": ["The learned potential PET-MAD, first guess at the structure, which DFT may not use (48 atoms): 15 s on 4 vCPUs (Intel Xeon).", "r²SCAN+rVV10 single point, 2 runs (48 atoms): 9 s (6 k-points) and 31 s (12 k-points, spin-polarised) on 16 vCPUs (Intel Xeon).", "r²SCAN+rVV10 relaxation, 2 runs (48 atoms): 29 s (36 k-points, 2 steps) and 88 s (12 k-points, 11 steps) on 16 vCPUs (Intel Xeon).", "r²SCAN+rVV10 single point with band energies, 2 runs (48 atoms, 8 k-points): 15 s (bands at 39 k-points) and 27 s (bands at 12 k-points) on 16 vCPUs.", "r²SCAN+rVV10+SOC single point with band energies (48 atoms, 6 k-points, bands at 12 k-points): 47 s on 16 vCPUs (Intel Xeon).", "Together these used 67 vCPU-minutes."]}}